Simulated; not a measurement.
{"series": "CH3C(CH2)CH3* → CH3C(CH2)CH2* + H* on RuAl(100)", "what_changes": "the layer that covers the face", "about": "These values are gathered from the members' own records, and the series may have further members that aren't given here. A pair of members is compared in the methods that have both. The methods disagree on it if two put it in opposite orders, each by more than any stated margin, and it's otherwise too close to tell if one is within that margin. Signs are counted likewise. A percentage is null where the mean size is within the margin. Agreement between methods doesn't show that they're right.", "quantities": [{"quantity": "the top above the free molecule, in eV", "methods_and_checks": ["Plane-wave PAW DFT. rev-vdW-DF2 made the structures and vibrations, from starts that learned potentials proposed, and r²SCAN+rVV10, optB88-vdW and RPBE are single points on those structures. optB88-vdW is close kin to rev-vdW-DF2, so their agreement shows little. RPBE has no dispersion, so it binds large fragments too weakly, to the slab and to each other. A star marks what is adsorbed. Energies are electronic, with no zero-point energy unless they say so. PET-MAD ran with D3 dispersion. A covered cell keeps its whole layer, and no barrier to getting through that is counted. Against 15 barriers of small molecules on Ru, Rh, Ir and NiAl, derived from measurements (three are those of functionals that match molecular beams, one of them RPBE), the mean absolute error was 0.41 eV (46% of the mean size) in rev-vdW-DF2, 0.50 (55%) in r²SCAN+rVV10, 0.35 (39%) in optB88-vdW and 0.16 (18%) in RPBE. On average rev-vdW-DF2 put the 7 from the gas 0.56 eV (77%) too low, the 5 splittings on the surface 0.29 eV (31%) too low and the 3 recombinations 0.28 eV (22%) too high. In rev-vdW-DF2, 29 differences between them of over 0.2 eV (0.87 on average) were 58% off, and 86% had the right sign. So rev-vdW-DF2 missed our pass mark (0.2 eV and 25%, with differences under 50% off and 85% right in sign). RPBE met it. Trends between faces are barely tested. No measured case had a halogen, a precursor or a large ligand, or was on Mo or a silicide. That check is of clean faces. Among spectators only two values were checked, water's binding among O on Ru and CO's barrier to burning among O on Rh (with 0.44 of a layer, against the measured 0.5), and the mean absolute error was 0.18 eV (20% of the mean size) in rev-vdW-DF2, 0.33 (37%) in r²SCAN+rVV10, 0.18 (21%) in optB88-vdW and 0.27 (30%) in RPBE. These are too few for a pass."], "members": [{"member": "none", "rev-vdW-DF2": 0.25, "r²SCAN+rVV10": 0.51, "optB88-vdW": 0.15, "RPBE": 1.08}, {"member": "tmm*, 2 in the cell, or 1.9 a nm² (tmm is trimethylenemethane, C4H6)", "note": "Its own record lists doubts.", "rev-vdW-DF2": 0.28, "r²SCAN+rVV10": 0.49, "optB88-vdW": 0.14, "RPBE": 1.44}], "agreement": {"margin": 0.05, "all methods but RPBE": {"on_each_member's_sign": {"agree": 2, "disagree": 0}, "on_each_pair's_order": {"agree": 0, "disagree": 0, "too_close_to_tell": 1}}, "all methods": {"on_each_member's_sign": {"agree": 2, "disagree": 0}, "on_each_pair's_order": {"agree": 0, "disagree": 0, "too_close_to_tell": 1}}, "r²SCAN+rVV10 against rev-vdW-DF2": {"on_each_member's_sign": {"agree": 2, "disagree": 0}, "on_each_pair's_order": {"agree": 0, "disagree": 0, "too_close_to_tell": 1}, "mean_difference": 0.235, "mean_absolute_difference_as_percent_of_the_mean_size": 88.7, "mean_absolute_difference_in_changes_between_members_as_percent_of_their_mean_size": null}, "optB88-vdW against rev-vdW-DF2": {"on_each_member's_sign": {"agree": 2, "disagree": 0}, "on_each_pair's_order": {"agree": 0, "disagree": 0, "too_close_to_tell": 1}, "mean_difference": -0.12, "mean_absolute_difference_as_percent_of_the_mean_size": 45.3, "mean_absolute_difference_in_changes_between_members_as_percent_of_their_mean_size": null}, "RPBE against rev-vdW-DF2": {"on_each_member's_sign": {"agree": 2, "disagree": 0}, "on_each_pair's_order": {"agree": 0, "disagree": 0, "too_close_to_tell": 1}, "mean_difference": 0.995, "mean_absolute_difference_as_percent_of_the_mean_size": 375.5, "mean_absolute_difference_in_changes_between_members_as_percent_of_their_mean_size": null}}}]}